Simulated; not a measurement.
{"formula": "Cs3Ce2AcTe6", "space_group": "C2/m", "property": "magnetic ground state among collinear orders", "method": {"name": "r²SCAN+rVV10", "program": "dft", "known_error": "On compounds of Ce, Yb and the actinides in our tests, it told rightly whether a magnet has a net moment or is an antiferromagnet in 29 of 41, and gave moments to 30 of 43 that have no magnetic order."}, "notes": ["The moments are spins alone, and a site's is that within a sphere whose radius is about 0.4 of its atom's shortest bond.", "The values with spin–orbit coupling rest on a further run, with no atom moved and the spins started along c. All the others leave it out. A small change in Ce's spin doesn't show that the coupling matters little.", "r²SCAN leaves the 4f electron of trivalent Ce at the Fermi level, which can make an insulator a metal. A partly filled 4f shell has several states in r²SCAN, and a calculation can end in one that is up to 0.1 eV per atom above the lowest.", "The moment on Ce is the spin alone, without the orbital moment, which opposes the spin and is usually larger."], "caution": "Some of these results are doubtful; see the notes after them.", "structure": {"cell": {"a": 8.226, "b": 14.247, "c": 9.275, "beta": 107.21}, "sites": [["Cs", "2a", 0, 0, 0], ["Cs", "4g", 0, 0.3361, 0], ["Ce", "4h", 0, 0.167, 0.5], ["Ac", "2d", 0, 0.5, 0.5], ["Te", "4i", 0.2231, 0, 0.6985], ["Te", "8j", 0.2382, 0.3285, 0.6998]], "relaxed_in": "r²SCAN+rVV10", "starting_structure": "a calculated one from the Alexandria database"}, "values": {"magnetic_order": "antiferromagnetic", "kind_of_order_is_decided_in_this_method": true, "net_moment_μB_per_formula_unit": 0.0, "site_moments_μB": {"Ce": [1.05, -1.05]}, "with_spin_orbit": {"sizes_of_spin_moments_μB": {"Ce": 1.04}}, "without_it_on_the_same_k_points": {"sizes_of_spin_moments_μB": {"Ce": 1.05}}, "list_of_orders": [{"order": "the ground state's order (spins opposed in all of the Ce–Ce pairs at 4.75 Å and all at 9.27 Å)", "energy_meV_per_magnetic_atom": -0.9}, {"order": "spins opposed in all of the Ce–Ce pairs at 4.75 Å and none at 9.27 Å", "energy_meV_per_magnetic_atom": -0.9}, {"order": "spins opposed in 2/3 of the Ce–Ce pairs at 4.75 Å and half at 9.27 Å", "energy_meV_per_magnetic_atom": -0.5}, {"order": "spins opposed in 2/3 of the Ce–Ce pairs at 4.75 Å and all at 9.27 Å", "energy_meV_per_magnetic_atom": -0.5}, {"order": "parallel spins", "energy_meV_per_magnetic_atom": 0}]}, "ground_state": {"method": "r²SCAN+rVV10", "program": "dft", "energy_above_hull_meV_per_atom": 2}, "notes_on_the_results": {"notes": ["By their coarse meshes of k-points, the list's energies can be several meV off.", "The lowest orders that were compared lie within 1 meV per magnetic atom of each other, so in this method the crystal would order only below about 10 K, if at all, unless other pairs of spins couple more strongly.", "Spins are opposed in all of the Ce–Ce pairs at 4.75 Å. The spins form alternating (010) layers, 2.4 to 4.8 Å apart.", "This is the lowest state found from 11 collinear starts. The list's distances and energies, per Ce, are from rougher runs with fewer k-points, on the structure relaxed from parallel spins. With the full k-points, and relaxed only where that promised a gain, this state lies 0.9 meV per Ce below parallel spins. Relaxing this order promised next to no gain, so its structure is the one to which the parallel start relaxed. The list leaves out further states, from −0.5 up.", "Beside the open 4f shell of trivalent Ce, the gap in r²SCAN+rVV10 usually opens at the 4f levels, and one of this size was typically a third of HSE06's in our tests."]}}